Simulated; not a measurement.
{"material": "amorphous Al₀.₅Ga₀.₅O₁.₀₉N₀.₂₇ on 4H-SiC", "family": "amorphous insulators on GaN and silicon carbide", "design": {"channel": "4H-SiC", "host": "Al", "guest": "Ga", "share": 0.5, "nitrogen": 0.2}, "what": "one periodic stack of amorphous Al₀.₅Ga₀.₅O₁.₀₉N₀.₂₇ and 4H-SiC(0001), with two interfaces", "formula": "Al25Ga25C120H24N16O63Si120", "method": "Quenched from the melt with the learned potential PET-MAD, and partly relaxed in r²SCAN with the channel's inner planes held. The barriers use this stack's line-up, HSE06 edges for the channel, and dielectric-dependent PBE0 edges for the vibrating glass. The channel is two mirrored halves, whose backs are capped with hydrogen and face each other across a gap.", "check_against_measurements": {"summary": "Barriers for holes were compared with 18 photoemission values from three groups, mostly of simple oxides on GaN. A change of insulator within one group's values was 0.63 eV off, against 1.03 eV for predicting no change, but among the metal oxides alone it was hardly better than predicting no change. Barriers for electrons failed the same check (1.6 eV off, no better than no change), and oxynitrides, the interface's own dipole and the other properties are unchecked.", "properties": {"barrier for holes": {"bar": "missed, with an error in a change of 0.63 eV, where 0.5 was allowed and predicting no change gives 1.03", "least_change_taken_as_resolved": "0.65 eV"}}, "failed": {"barrier for electrons": "an error in a change of 1.63 eV, against a bar of 0.50 and 1.60 for predicting no change"}}, "known_limit": "Against 12 measured cases on GaN and SiC, ten of this method's conduction edges were within about 0.8 eV, as often high as low. MgO's was about 3 eV too low, and that of an oxide of Al and Ti 1.5 eV too high. So a change in the barrier for electrons between insulators was no better than predicting none.", "caveats": ["By our own rule, a cell is partly crystallised if its cations' strongest Bragg peak is over half a perfect crystal's. Glassy ones have 0.15 to 0.4 of it, and some lie between.", "The hybrid's gaps of these glasses can miss those of real films by about 2 eV either way. Silica's is 9.9 eV against a measured 8.9 (Afanas'ev and Stesmans, 2000), and MgO's barriers on GaN are 2.3 eV for holes and 0.1 for electrons, against a measured 1.2 and 2.8 (Supardan and colleagues, 2019)."], "against_photoemission": "This very pair wasn't compared. In the check's Al₂O₃ on 4H-SiC, the insulator's conduction edge over the channel's valence edge is 0.82 eV below one group's measured value, and the barrier for holes is 0.71 eV above one group's measured value. In the check's Al₂Hf₂O₇ on 4H-SiC, the insulator's conduction edge over the channel's valence edge is 0.24 eV below one group's measured value, and the barrier for holes is 1.01 eV above one group's measured value. Nitrogen moves the valence edge, and this design may miss by another amount.", "quench_ps": 13.8, "partly_crystallised": false, "strongest_bragg_peak_of_the_cations": 0.176, "barriers_ev": {"electrons": -0.11, "holes": 1.829}, "r2scan_gap_at_one_k_point_ev": 2.393, "largest_force_left_ev_angstrom": 0.145, "structure_from_learned_potential": {"lattice_angstrom": [[9.228, 5.328, 0.0], [-9.228, 5.328, 0.0], [0.0, 0.0, 45.004]], "sites_fractional": [["Si", 0.995, 0.5006, 0.6089], ["Si", 0.1664, 0.8367, 0.6092], ["Si", 0.0001, 0.0015, 0.6066], ["Si", 0.1637, 0.3334, 0.611], ["Si", 0.3323, 0.6661, 0.6114], ["Si", 0.339, 0.1735, 0.6076], ["Si", 0.5045, 0.5077, 0.6088], ["Si", 0.6666, 0.8379, 0.6081], ["Si", 0.5015, 0.0038, 0.6114], ["Si", 0.6665, 0.3397, 0.6089], ["Si", 0.8313, 0.6699, 0.6069], ["Si", 0.8337, 0.167, 0.6085], ["C", 0.1655, 0.6675, 0.5966], ["C", 0.334, 0.0021, 0.5955], ["C", 0.1687, 0.1712, 0.595], ["C", 0.3317, 0.4999, 0.5969], ["C", 0.4966, 0.8344, 0.5957], ["C", 0.5022, 0.3401, 0.5944], ["C", 0.6673, 0.6716, 0.5937], ["C", 0.8335, 0.0023, 0.5939], ["C", 0.6671, 0.1705, 0.5961], ["C", 0.8324, 0.5026, 0.5942], ["C", 0.0005, 0.8345, 0.5943], ["C", 0.9999, 0.336, 0.5958], ["Si", 0.1669, 0.667, 0.5536], ["Si", 0.3335, 0.9997, 0.5533], ["Si", 0.1673, 0.1682, 0.553], ["Si", 0.3327, 0.4998, 0.5538], ["Si", 0.4986, 0.8334, 0.5536], ["Si", 0.5004, 0.3347, 0.5527], ["Si", 0.6665, 0.6675, 0.5524], ["Si", 0.8329, 0.0002, 0.5525], ["Si", 0.6663, 0.1669, 0.5536], ["Si", 0.8331, 0.5, 0.5526], ["Si", 0.0003, 0.8334, 0.5525], ["Si", 0.0002, 0.3339, 0.5533], ["C", 0.1667, 0.5, 0.5391], ["C", 0.3333, 0.8333, 0.5391], ["C", 0.1667, 1.0, 0.5391], ["C", 0.3333, 0.3333, 0.5391], ["C", 0.5, 0.6667, 0.5391], ["C", 0.5, 0.1667, 0.5391], ["C", 0.6667, 0.5, 0.5391], ["C", 0.8333, 0.8333, 0.5391], ["C", 0.6667, 1.0, 0.5391], ["C", 0.8333, 0.3333, 0.5391], ["C", 0.0, 0.6667, 0.5391], ["C", 0.0, 0.1667, 0.5391], ["Si", 0.1667, 0.5, 0.497], ["Si", 0.3333, 0.8333, 0.497], ["Si", 0.1667, 1.0, 0.497], ["Si", 0.3333, 0.3333, 0.497], ["Si", 0.5, 0.6667, 0.497], ["Si", 0.5, 0.1667, 0.497], ["Si", 0.6667, 0.5, 0.497], ["Si", 0.8333, 0.8333, 0.497], ["Si", 0.6667, 1.0, 0.497], ["Si", 0.8333, 0.3333, 0.497], ["Si", 0.0, 0.6667, 0.497], ["Si", 0.0, 0.1667, 0.497], ["C", 0.1667, 0.6667, 0.483], ["C", 0.3333, 0.0, 0.483], ["C", 0.1667, 0.1667, 0.483], ["C", 0.3333, 0.5, 0.483], ["C", 0.5, 0.8333, 0.483], ["C", 0.5, 0.3333, 0.483], ["C", 0.6667, 0.6667, 0.483], ["C", 0.8333, 0.0, 0.483], ["C", 0.6667, 0.1667, 0.483], ["C", 0.8333, 0.5, 0.483], ["C", 0.0, 0.8333, 0.483], ["C", 0.0, 0.3333, 0.483], ["Si", 0.1667, 0.6667, 0.4411], ["Si", 0.3333, 0.0, 0.4411], ["Si", 0.1667, 0.1667, 0.4411], ["Si", 0.3333, 0.5, 0.4411], ["Si", 0.5, 0.8333, 0.4411], ["Si", 0.5, 0.3333, 0.4411], ["Si", 0.6667, 0.6667, 0.4411], ["Si", 0.8333, 0.0, 0.4411], ["Si", 0.6667, 0.1667, 0.4411], ["Si", 0.8333, 0.5, 0.4411], ["Si", 0.0, 0.8333, 0.4411], ["Si", 0.0, 0.3333, 0.4411], ["C", 1.0, 0.5, 0.4272], ["C", 0.1667, 0.8333, 0.4272], ["C", 0.0, 0.0, 0.4272], ["C", 0.1667, 0.3333, 0.4272], ["C", 0.3333, 0.6667, 0.4272], ["C", 0.3333, 0.1667, 0.4272], ["C", 0.5, 0.5, 0.4272], ["C", 0.6667, 0.8333, 0.4272], ["C", 0.5, 1.0, 0.4272], ["C", 0.6667, 0.3333, 0.4272], ["C", 0.8333, 0.6667, 0.4272], ["C", 0.8333, 0.1667, 0.4272], ["Si", 1.0, 0.5, 0.3851], ["Si", 0.1667, 0.8333, 0.3851], ["Si", 0.0, 0.0, 0.3851], ["Si", 0.1667, 0.3333, 0.3851], ["Si", 0.3333, 0.6667, 0.3851], ["Si", 0.3333, 0.1667, 0.3851], ["Si", 0.5, 0.5, 0.3851], ["Si", 0.6667, 0.8333, 0.3851], ["Si", 0.5, 1.0, 0.3851], ["Si", 0.6667, 0.3333, 0.3851], ["Si", 0.8333, 0.6667, 0.3851], ["Si", 0.8333, 0.1667, 0.3851], ["C", 0.1667, 0.6667, 0.3711], ["C", 0.3333, 0.0, 0.3711], ["C", 0.1667, 0.1667, 0.3711], ["C", 0.3333, 0.5, 0.3711], ["C", 0.5, 0.8333, 0.3711], ["C", 0.5, 0.3333, 0.3711], ["C", 0.6667, 0.6667, 0.3711], ["C", 0.8333, 0.0, 0.3711], ["C", 0.6667, 0.1667, 0.3711], ["C", 0.8333, 0.5, 0.3711], ["C", 0.0, 0.8333, 0.3711], ["C", 0.0, 0.3333, 0.3711], ["H", 0.1667, 0.6667, 0.3473], ["H", 0.3333, 0.0, 0.3473], ["H", 0.1667, 0.1667, 0.3473], ["H", 0.3333, 0.5, 0.3473], ["H", 0.5, 0.8333, 0.3473], ["H", 0.5, 0.3333, 0.3473], ["H", 0.6667, 0.6667, 0.3473], ["H", 0.8333, 0.0, 0.3473], ["H", 0.6667, 0.1667, 0.3473], ["H", 0.8333, 0.5, 0.3473], ["H", 0.0, 0.8333, 0.3473], ["H", 0.0, 0.3333, 0.3473], ["Si", 0.9993, 0.5037, 0.9998], ["Si", 0.1693, 0.8395, 0.9996], ["Si", 0.9996, 0.0025, 1.0], ["Si", 0.1685, 0.3378, 0.9981], ["Si", 0.331, 0.6695, 0.9987], ["Si", 0.3374, 0.1711, 0.9994], ["Si", 0.4991, 0.5028, 0.0014], ["Si", 0.6655, 0.8365, 0.9997], ["Si", 0.5028, 0.0031, 0.9999], ["Si", 0.6647, 0.3353, 0.9993], ["Si", 0.8345, 0.6664, 0.9997], ["Si", 0.8375, 0.1742, 0.0002], ["C", 0.1673, 0.6715, 0.0135], ["C", 0.3353, 0.0038, 0.0134], ["C", 0.1684, 0.1697, 0.0126], ["C", 0.3331, 0.5042, 0.0137], ["C", 0.4986, 0.8339, 0.0136], ["C", 0.4996, 0.3362, 0.0144], ["C", 0.6685, 0.6698, 0.0133], ["C", 0.8329, 0.0031, 0.014], ["C", 0.6679, 0.1704, 0.0138], ["C", 0.8317, 0.5007, 0.0137], ["C", 0.0008, 0.8346, 0.0136], ["C", 0.0035, 0.3383, 0.0135], ["Si", 0.167, 0.6677, 0.0556], ["Si", 0.3336, 0.0006, 0.0557], ["Si", 0.167, 0.1675, 0.0553], ["Si", 0.3329, 0.5008, 0.0557], ["Si", 0.4997, 0.8331, 0.0557], ["Si", 0.4997, 0.3335, 0.0561], ["Si", 0.6672, 0.6674, 0.0558], ["Si", 0.833, 0.0005, 0.0558], ["Si", 0.6669, 0.1674, 0.0557], ["Si", 0.8329, 0.5001, 0.0557], ["Si", 0.0001, 0.8332, 0.0558], ["Si", 0.0009, 0.3342, 0.0556], ["C", 0.1667, 0.5, 0.0698], ["C", 0.3333, 0.8333, 0.0698], ["C", 0.1667, 1.0, 0.0698], ["C", 0.3333, 0.3333, 0.0698], ["C", 0.5, 0.6667, 0.0698], ["C", 0.5, 0.1667, 0.0698], ["C", 0.6667, 0.5, 0.0698], ["C", 0.8333, 0.8333, 0.0698], ["C", 0.6667, 1.0, 0.0698], ["C", 0.8333, 0.3333, 0.0698], ["C", 0.0, 0.6667, 0.0698], ["C", 0.0, 0.1667, 0.0698], ["Si", 0.1667, 0.5, 0.1119], ["Si", 0.3333, 0.8333, 0.1119], ["Si", 0.1667, 1.0, 0.1119], ["Si", 0.3333, 0.3333, 0.1119], ["Si", 0.5, 0.6667, 0.1119], ["Si", 0.5, 0.1667, 0.1119], ["Si", 0.6667, 0.5, 0.1119], ["Si", 0.8333, 0.8333, 0.1119], ["Si", 0.6667, 1.0, 0.1119], ["Si", 0.8333, 0.3333, 0.1119], ["Si", 0.0, 0.6667, 0.1119], ["Si", 0.0, 0.1667, 0.1119], ["C", 0.1667, 0.6667, 0.1259], ["C", 0.3333, 0.0, 0.1259], ["C", 0.1667, 0.1667, 0.1259], ["C", 0.3333, 0.5, 0.1259], ["C", 0.5, 0.8333, 0.1259], ["C", 0.5, 0.3333, 0.1259], ["C", 0.6667, 0.6667, 0.1259], ["C", 0.8333, 0.0, 0.1259], ["C", 0.6667, 0.1667, 0.1259], ["C", 0.8333, 0.5, 0.1259], ["C", 0.0, 0.8333, 0.1259], ["C", 0.0, 0.3333, 0.1259], ["Si", 0.1667, 0.6667, 0.1679], ["Si", 0.3333, 0.0, 0.1679], ["Si", 0.1667, 0.1667, 0.1679], ["Si", 0.3333, 0.5, 0.1679], ["Si", 0.5, 0.8333, 0.1679], ["Si", 0.5, 0.3333, 0.1679], ["Si", 0.6667, 0.6667, 0.1679], ["Si", 0.8333, 0.0, 0.1679], ["Si", 0.6667, 0.1667, 0.1679], ["Si", 0.8333, 0.5, 0.1679], ["Si", 0.0, 0.8333, 0.1679], ["Si", 0.0, 0.3333, 0.1679], ["C", 1.0, 0.5, 0.1817], ["C", 0.1667, 0.8333, 0.1817], ["C", 0.0, 0.0, 0.1817], ["C", 0.1667, 0.3333, 0.1817], ["C", 0.3333, 0.6667, 0.1817], ["C", 0.3333, 0.1667, 0.1817], ["C", 0.5, 0.5, 0.1817], ["C", 0.6667, 0.8333, 0.1817], ["C", 0.5, 1.0, 0.1817], ["C", 0.6667, 0.3333, 0.1817], ["C", 0.8333, 0.6667, 0.1817], ["C", 0.8333, 0.1667, 0.1817], ["Si", 1.0, 0.5, 0.2238], ["Si", 0.1667, 0.8333, 0.2238], ["Si", 0.0, 0.0, 0.2238], ["Si", 0.1667, 0.3333, 0.2238], ["Si", 0.3333, 0.6667, 0.2238], ["Si", 0.3333, 0.1667, 0.2238], ["Si", 0.5, 0.5, 0.2238], ["Si", 0.6667, 0.8333, 0.2238], ["Si", 0.5, 1.0, 0.2238], ["Si", 0.6667, 0.3333, 0.2238], ["Si", 0.8333, 0.6667, 0.2238], ["Si", 0.8333, 0.1667, 0.2238], ["C", 0.1667, 0.6667, 0.2378], ["C", 0.3333, 0.0, 0.2378], ["C", 0.1667, 0.1667, 0.2378], ["C", 0.3333, 0.5, 0.2378], ["C", 0.5, 0.8333, 0.2378], ["C", 0.5, 0.3333, 0.2378], ["C", 0.6667, 0.6667, 0.2378], ["C", 0.8333, 0.0, 0.2378], ["C", 0.6667, 0.1667, 0.2378], ["C", 0.8333, 0.5, 0.2378], ["C", 0.0, 0.8333, 0.2378], ["C", 0.0, 0.3333, 0.2378], ["H", 0.1667, 0.6667, 0.2616], ["H", 0.3333, 0.0, 0.2616], ["H", 0.1667, 0.1667, 0.2616], ["H", 0.3333, 0.5, 0.2616], ["H", 0.5, 0.8333, 0.2616], ["H", 0.5, 0.3333, 0.2616], ["H", 0.6667, 0.6667, 0.2616], ["H", 0.8333, 0.0, 0.2616], ["H", 0.6667, 0.1667, 0.2616], ["H", 0.8333, 0.5, 0.2616], ["H", 0.0, 0.8333, 0.2616], ["H", 0.0, 0.3333, 0.2616], ["N", 0.3379, 0.6607, 0.6505], ["Ga", 0.0961, 0.8081, 0.7671], ["O", 0.3569, 0.1802, 0.6439], ["Al", 0.5975, 0.7648, 0.7218], ["O", 0.6636, 0.4836, 0.9146], ["O", 0.9137, 0.759, 0.749], ["O", 0.3881, 0.7652, 0.802], ["O", 0.3968, 0.5117, 0.7929], ["Ga", 0.072, 0.0405, 0.82], ["O", 0.7446, 0.9004, 0.7441], ["O", 0.8211, 0.7722, 0.8519], ["O", 0.6025, 0.5499, 0.7456], ["Al", 0.585, 0.5835, 0.7845], ["O", 0.6077, 0.942, 0.9119], ["Ga", 0.3451, 0.1719, 0.7741], ["Ga", 0.3382, 0.3854, 0.8268], ["O", 0.8428, 0.156, 0.6449], ["Ga", 0.0114, 0.4519, 0.7432], ["N", 0.692, 0.2072, 0.6909], ["O", 0.1517, 0.0682, 0.9121], ["O", 0.094, 0.0515, 0.8598], ["N", 0.2392, 0.9939, 0.7512], ["O", 0.5519, 0.3813, 0.6921], ["O", 0.842, 0.1236, 0.8479], ["O", 0.3747, 0.0092, 0.9076], ["Ga", 0.3659, 0.958, 0.7264], ["O", 0.3765, 0.349, 0.9177], ["Al", 0.8824, 0.0736, 0.7306], ["O", 0.997, 0.519, 0.9642], ["O", 0.3811, 0.5265, 0.6982], ["O", 0.1402, 0.6566, 0.7631], ["Al", 0.0015, 0.1384, 0.6661], ["O", 0.6501, 0.3415, 0.9636], ["O", 0.3578, 0.1771, 0.9624], ["O", 0.6629, 0.8417, 0.644], ["O", 0.3604, 0.089, 0.696], ["O", 0.6602, 0.357, 0.6452], ["Al", 0.5659, 0.1238, 0.8126], ["Al", 0.4641, 0.4386, 0.7173], ["N", 0.7629, 0.2781, 0.8168], ["Al", 0.9828, 0.9662, 0.8916], ["O", 0.1412, 0.3205, 0.6484], ["O", 0.3503, 0.2833, 0.739], ["Al", 0.7924, 0.3315, 0.8564], ["Ga", 0.6464, 0.7412, 0.8389], ["Ga", 0.6882, 0.0379, 0.9472], ["O", 0.9798, 0.5043, 0.6461], ["Ga", 0.7925, 0.5789, 0.7333], ["O", 0.7237, 0.5508, 0.8024], ["Al", 0.211, 0.1178, 0.7231], ["Ga", 0.7361, 0.3921, 0.7889], ["N", 0.2393, 0.2133, 0.8027], ["Ga", 0.3545, 0.8378, 0.6675], ["O", 0.0622, 0.1248, 0.7407], ["Al", 0.5603, 0.8517, 0.7791], ["O", 0.8708, 0.8068, 0.9124], ["O", 0.8941, 0.0745, 0.8964], ["Ga", 0.6985, 0.2096, 0.7333], ["Al", 0.4073, 0.8223, 0.8397], ["O", 0.1793, 0.8477, 0.9618], ["O", 0.142, 0.4252, 0.7682], ["Ga", 0.8649, 0.6209, 0.9213], ["O", 0.4373, 0.0072, 0.8408], ["Al", 0.0774, 0.6031, 0.8708], ["Ga", 0.2601, 0.0153, 0.9366], ["Al", 0.713, 0.0235, 0.8785], ["O", 0.4339, 0.2459, 0.8703], ["Al", 0.6744, 0.5351, 0.6693], ["O", 0.8279, 0.6638, 0.6437], ["O", 0.5248, 0.231, 0.7894], ["Ga", 0.5785, 0.4498, 0.8769], ["Al", 0.5276, 0.2117, 0.6729], ["O", 0.5419, 0.0319, 0.7445], ["Al", 0.8358, 0.8402, 0.9487], ["N", 0.0461, 0.4388, 0.7016], ["O", 0.1829, 0.3492, 0.9622], ["O", 0.4106, 0.6066, 0.9123], ["O", 0.0092, 0.0068, 0.6426], ["Ga", 0.4927, 0.775, 0.9363], ["Al", 0.5264, 0.6897, 0.6671], ["N", 0.1631, 0.8394, 0.649], ["O", 0.1346, 0.1149, 0.6883], ["Ga", 0.3455, 0.5476, 0.8746], ["O", 0.512, 0.0, 0.9637], ["Al", 0.3348, 0.471, 0.942], ["O", 0.6627, 0.1722, 0.8774], ["O", 0.6521, 0.6709, 0.6937], ["N", 0.6705, 0.8443, 0.9604], ["O", 0.2732, 0.6712, 0.8617], ["O", 0.2687, 0.7973, 0.7036], ["Ga", 0.0093, 0.244, 0.8706], ["Al", 0.683, 0.0288, 0.6721], ["Ga", 0.1036, 0.2372, 0.7755], ["O", 0.863, 0.2099, 0.7481], ["O", 0.8455, 0.5635, 0.6921], ["N", 0.0468, 0.6538, 0.9081], ["O", 0.4578, 0.7192, 0.7505], ["Al", 0.2925, 0.6135, 0.775], ["O", 0.0139, 0.8634, 0.7997], ["Al", 0.8168, 0.1343, 0.8095], ["O", 0.8328, 0.6777, 0.9623], ["Ga", 0.2134, 0.4979, 0.6789], ["Ga", 0.9921, 0.676, 0.6642], ["N", 0.3203, 0.6608, 0.9592], ["Ga", 0.8715, 0.3732, 0.6815], ["Ga", 0.1481, 0.6604, 0.9429], ["O", 0.5819, 0.8627, 0.8553], ["O", 0.0155, 0.651, 0.8397], ["O", 0.6343, 0.0164, 0.7983], ["N", 0.2147, 0.344, 0.8657], ["Al", 0.5239, 0.3661, 0.9429], ["O", 0.5307, 0.5372, 0.645], ["N", 0.4989, 0.5417, 0.852], ["Ga", 0.8563, 0.8732, 0.7787], ["O", 0.8416, 0.1843, 0.9638], ["O", 0.9718, 0.401, 0.8704], ["Al", 0.2667, 0.2202, 0.8884], ["O", 0.4901, 0.494, 0.9642], ["Ga", 0.2079, 0.0264, 0.6647], ["Al", 0.8492, 0.6375, 0.836], ["O", 0.9873, 0.9866, 0.9641], ["N", 0.8055, 0.4196, 0.7493], ["O", 0.7442, 0.4698, 0.8583], ["N", 0.6671, 0.7716, 0.7964], ["N", 0.9407, 0.0775, 0.7955], ["O", 0.5581, 0.8516, 0.6922], ["N", 0.5093, 0.0136, 0.6498], ["Al", 0.4699, 0.1011, 0.8771], ["O", 0.8557, 0.062, 0.6922]]}, "structure_after_r2scan": {"lattice_angstrom": [[9.228, 5.328, 0.0], [-9.228, 5.328, 0.0], [0.0, 0.0, 45.004]], "sites_fractional": [["Si", 0.9952, 0.4983, 0.6085], ["Si", 0.1648, 0.8331, 0.6093], ["Si", 0.9998, 0.9992, 0.6068], ["Si", 0.1643, 0.3301, 0.6105], ["Si", 0.3322, 0.6619, 0.6114], ["Si", 0.3385, 0.1702, 0.6077], ["Si", 0.504, 0.5045, 0.6088], ["Si", 0.6663, 0.8362, 0.6084], ["Si", 0.4999, 0.9995, 0.6113], ["Si", 0.666, 0.3367, 0.6087], ["Si", 0.8303, 0.6668, 0.6071], ["Si", 0.8346, 0.1673, 0.6085], ["C", 0.1658, 0.6652, 0.5966], ["C", 0.333, 0.9992, 0.5955], ["C", 0.1685, 0.168, 0.5949], ["C", 0.3319, 0.497, 0.5966], ["C", 0.4965, 0.8315, 0.5957], ["C", 0.5016, 0.3373, 0.5945], ["C", 0.667, 0.67, 0.5941], ["C", 0.8332, 0.0012, 0.5944], ["C", 0.6666, 0.1677, 0.5962], ["C", 0.8321, 0.5004, 0.5941], ["C", 0.9992, 0.832, 0.5945], ["C", 0.0005, 0.3344, 0.5955], ["Si", 0.167, 0.6667, 0.5536], ["Si", 0.3332, 0.9991, 0.5533], ["Si", 0.1674, 0.1676, 0.5529], ["Si", 0.3329, 0.4993, 0.5537], ["Si", 0.4986, 0.8327, 0.5536], ["Si", 0.5003, 0.3343, 0.5528], ["Si", 0.6666, 0.6674, 0.5526], ["Si", 0.8328, 1.0, 0.5527], ["Si", 0.6663, 0.1665, 0.5536], ["Si", 0.8329, 0.4996, 0.5526], ["Si", 0.0, 0.8329, 0.5527], ["Si", 0.0002, 0.3336, 0.5531], ["C", 0.1667, 0.5, 0.5391], ["C", 0.3333, 0.8333, 0.5391], ["C", 0.1667, 1.0, 0.5391], ["C", 0.3333, 0.3333, 0.5391], ["C", 0.5, 0.6667, 0.5391], ["C", 0.5, 0.1667, 0.5391], ["C", 0.6667, 0.5, 0.5391], ["C", 0.8333, 0.8333, 0.5391], ["C", 0.6667, 1.0, 0.5391], ["C", 0.8333, 0.3333, 0.5391], ["C", 0.0, 0.6667, 0.5391], ["C", 0.0, 0.1667, 0.5391], ["Si", 0.1667, 0.5, 0.497], ["Si", 0.3333, 0.8333, 0.497], ["Si", 0.1667, 1.0, 0.497], ["Si", 0.3333, 0.3333, 0.497], ["Si", 0.5, 0.6667, 0.497], ["Si", 0.5, 0.1667, 0.497], ["Si", 0.6667, 0.5, 0.497], ["Si", 0.8333, 0.8333, 0.497], ["Si", 0.6667, 1.0, 0.497], ["Si", 0.8333, 0.3333, 0.497], ["Si", 0.0, 0.6667, 0.497], ["Si", 0.0, 0.1667, 0.497], ["C", 0.1667, 0.6667, 0.483], ["C", 0.3333, 0.0, 0.483], ["C", 0.1667, 0.1667, 0.483], ["C", 0.3333, 0.5, 0.483], ["C", 0.5, 0.8333, 0.483], ["C", 0.5, 0.3333, 0.483], ["C", 0.6667, 0.6667, 0.483], ["C", 0.8333, 0.0, 0.483], ["C", 0.6667, 0.1667, 0.483], ["C", 0.8333, 0.5, 0.483], ["C", 0.0, 0.8333, 0.483], ["C", 0.0, 0.3333, 0.483], ["Si", 0.1667, 0.6667, 0.4411], ["Si", 0.3333, 0.0, 0.4411], ["Si", 0.1667, 0.1667, 0.4411], ["Si", 0.3333, 0.5, 0.4411], ["Si", 0.5, 0.8333, 0.4411], ["Si", 0.5, 0.3333, 0.4411], ["Si", 0.6667, 0.6667, 0.4411], ["Si", 0.8333, 0.0, 0.4411], ["Si", 0.6667, 0.1667, 0.4411], ["Si", 0.8333, 0.5, 0.4411], ["Si", 0.0, 0.8333, 0.4411], ["Si", 0.0, 0.3333, 0.4411], ["C", 1.0, 0.5, 0.4272], ["C", 0.1667, 0.8333, 0.4272], ["C", 0.0, 0.0, 0.4272], ["C", 0.1667, 0.3333, 0.4272], ["C", 0.3333, 0.6667, 0.4272], ["C", 0.3333, 0.1667, 0.4272], ["C", 0.5, 0.5, 0.4272], ["C", 0.6667, 0.8333, 0.4272], ["C", 0.5, 1.0, 0.4272], ["C", 0.6667, 0.3333, 0.4272], ["C", 0.8333, 0.6667, 0.4272], ["C", 0.8333, 0.1667, 0.4272], ["Si", 1.0, 0.5, 0.3851], ["Si", 0.1667, 0.8333, 0.3851], ["Si", 0.0, 0.0, 0.3851], ["Si", 0.1667, 0.3333, 0.3851], ["Si", 0.3333, 0.6667, 0.3851], ["Si", 0.3333, 0.1667, 0.3851], ["Si", 0.5, 0.5, 0.3851], ["Si", 0.6667, 0.8333, 0.3851], ["Si", 0.5, 1.0, 0.3851], ["Si", 0.6667, 0.3333, 0.3851], ["Si", 0.8333, 0.6667, 0.3851], ["Si", 0.8333, 0.1667, 0.3851], ["C", 0.1667, 0.6667, 0.3711], ["C", 0.3333, 0.0, 0.3711], ["C", 0.1667, 0.1667, 0.3711], ["C", 0.3333, 0.5, 0.3711], ["C", 0.5, 0.8333, 0.3711], ["C", 0.5, 0.3333, 0.3711], ["C", 0.6667, 0.6667, 0.3711], ["C", 0.8333, 0.0, 0.3711], ["C", 0.6667, 0.1667, 0.3711], ["C", 0.8333, 0.5, 0.3711], ["C", 0.0, 0.8333, 0.3711], ["C", 0.0, 0.3333, 0.3711], ["H", 0.1667, 0.6667, 0.3473], ["H", 0.3333, 0.0, 0.3473], ["H", 0.1667, 0.1667, 0.3473], ["H", 0.3333, 0.5, 0.3473], ["H", 0.5, 0.8333, 0.3473], ["H", 0.5, 0.3333, 0.3473], ["H", 0.6667, 0.6667, 0.3473], ["H", 0.8333, 0.0, 0.3473], ["H", 0.6667, 0.1667, 0.3473], ["H", 0.8333, 0.5, 0.3473], ["H", 0.0, 0.8333, 0.3473], ["H", 0.0, 0.3333, 0.3473], ["Si", 0.9983, 0.4999, 0.0002], ["Si", 0.1683, 0.8343, 0.9999], ["Si", 0.9981, 0.9979, 0.9999], ["Si", 0.1672, 0.3329, 0.9985], ["Si", 0.3307, 0.6651, 0.999], ["Si", 0.3368, 0.1661, 0.9997], ["Si", 0.4988, 0.4981, 0.0018], ["Si", 0.6652, 0.8321, 0.0002], ["Si", 0.5026, 0.9998, 0.0], ["Si", 0.665, 0.3318, 0.9999], ["Si", 0.8339, 0.6619, 0.0003], ["Si", 0.8361, 0.1699, 0.0], ["C", 0.1668, 0.6674, 0.0137], ["C", 0.3347, 0.9995, 0.0135], ["C", 0.1674, 0.1653, 0.0125], ["C", 0.3328, 0.5001, 0.0138], ["C", 0.4984, 0.8308, 0.0137], ["C", 0.499, 0.3323, 0.0147], ["C", 0.6676, 0.6656, 0.0136], ["C", 0.8326, 0.0, 0.0141], ["C", 0.6675, 0.1671, 0.014], ["C", 0.8315, 0.4972, 0.0142], ["C", 0.0004, 0.8312, 0.0138], ["C", 0.0024, 0.3345, 0.0134], ["Si", 0.1669, 0.667, 0.0557], ["Si", 0.3335, 0.9999, 0.0557], ["Si", 0.1668, 0.1665, 0.0552], ["Si", 0.3328, 0.5001, 0.0558], ["Si", 0.4995, 0.8326, 0.0557], ["Si", 0.4995, 0.3327, 0.0562], ["Si", 0.6669, 0.6666, 0.0559], ["Si", 0.8329, 0.0, 0.0558], ["Si", 0.6668, 0.1668, 0.0558], ["Si", 0.8328, 0.4994, 0.0559], ["Si", 0.0002, 0.8326, 0.0558], ["Si", 0.0005, 0.3334, 0.0555], ["C", 0.1667, 0.5, 0.0698], ["C", 0.3333, 0.8333, 0.0698], ["C", 0.1667, 1.0, 0.0698], ["C", 0.3333, 0.3333, 0.0698], ["C", 0.5, 0.6667, 0.0698], ["C", 0.5, 0.1667, 0.0698], ["C", 0.6667, 0.5, 0.0698], ["C", 0.8333, 0.8333, 0.0698], ["C", 0.6667, 1.0, 0.0698], ["C", 0.8333, 0.3333, 0.0698], ["C", 0.0, 0.6667, 0.0698], ["C", 0.0, 0.1667, 0.0698], ["Si", 0.1667, 0.5, 0.1119], ["Si", 0.3333, 0.8333, 0.1119], ["Si", 0.1667, 1.0, 0.1119], ["Si", 0.3333, 0.3333, 0.1119], ["Si", 0.5, 0.6667, 0.1119], ["Si", 0.5, 0.1667, 0.1119], ["Si", 0.6667, 0.5, 0.1119], ["Si", 0.8333, 0.8333, 0.1119], ["Si", 0.6667, 1.0, 0.1119], ["Si", 0.8333, 0.3333, 0.1119], ["Si", 0.0, 0.6667, 0.1119], ["Si", 0.0, 0.1667, 0.1119], ["C", 0.1667, 0.6667, 0.1259], ["C", 0.3333, 0.0, 0.1259], ["C", 0.1667, 0.1667, 0.1259], ["C", 0.3333, 0.5, 0.1259], ["C", 0.5, 0.8333, 0.1259], ["C", 0.5, 0.3333, 0.1259], ["C", 0.6667, 0.6667, 0.1259], ["C", 0.8333, 0.0, 0.1259], ["C", 0.6667, 0.1667, 0.1259], ["C", 0.8333, 0.5, 0.1259], ["C", 0.0, 0.8333, 0.1259], ["C", 0.0, 0.3333, 0.1259], ["Si", 0.1667, 0.6667, 0.1679], ["Si", 0.3333, 0.0, 0.1679], ["Si", 0.1667, 0.1667, 0.1679], ["Si", 0.3333, 0.5, 0.1679], ["Si", 0.5, 0.8333, 0.1679], ["Si", 0.5, 0.3333, 0.1679], ["Si", 0.6667, 0.6667, 0.1679], ["Si", 0.8333, 0.0, 0.1679], ["Si", 0.6667, 0.1667, 0.1679], ["Si", 0.8333, 0.5, 0.1679], ["Si", 0.0, 0.8333, 0.1679], ["Si", 0.0, 0.3333, 0.1679], ["C", 1.0, 0.5, 0.1817], ["C", 0.1667, 0.8333, 0.1817], ["C", 0.0, 0.0, 0.1817], ["C", 0.1667, 0.3333, 0.1817], ["C", 0.3333, 0.6667, 0.1817], ["C", 0.3333, 0.1667, 0.1817], ["C", 0.5, 0.5, 0.1817], ["C", 0.6667, 0.8333, 0.1817], ["C", 0.5, 1.0, 0.1817], ["C", 0.6667, 0.3333, 0.1817], ["C", 0.8333, 0.6667, 0.1817], ["C", 0.8333, 0.1667, 0.1817], ["Si", 1.0, 0.5, 0.2238], ["Si", 0.1667, 0.8333, 0.2238], ["Si", 0.0, 0.0, 0.2238], ["Si", 0.1667, 0.3333, 0.2238], ["Si", 0.3333, 0.6667, 0.2238], ["Si", 0.3333, 0.1667, 0.2238], ["Si", 0.5, 0.5, 0.2238], ["Si", 0.6667, 0.8333, 0.2238], ["Si", 0.5, 1.0, 0.2238], ["Si", 0.6667, 0.3333, 0.2238], ["Si", 0.8333, 0.6667, 0.2238], ["Si", 0.8333, 0.1667, 0.2238], ["C", 0.1667, 0.6667, 0.2378], ["C", 0.3333, 0.0, 0.2378], ["C", 0.1667, 0.1667, 0.2378], ["C", 0.3333, 0.5, 0.2378], ["C", 0.5, 0.8333, 0.2378], ["C", 0.5, 0.3333, 0.2378], ["C", 0.6667, 0.6667, 0.2378], ["C", 0.8333, 0.0, 0.2378], ["C", 0.6667, 0.1667, 0.2378], ["C", 0.8333, 0.5, 0.2378], ["C", 0.0, 0.8333, 0.2378], ["C", 0.0, 0.3333, 0.2378], ["H", 0.1667, 0.6667, 0.2616], ["H", 0.3333, 0.0, 0.2616], ["H", 0.1667, 0.1667, 0.2616], ["H", 0.3333, 0.5, 0.2616], ["H", 0.5, 0.8333, 0.2616], ["H", 0.5, 0.3333, 0.2616], ["H", 0.6667, 0.6667, 0.2616], ["H", 0.8333, 0.0, 0.2616], ["H", 0.6667, 0.1667, 0.2616], ["H", 0.8333, 0.5, 0.2616], ["H", 0.0, 0.8333, 0.2616], ["H", 0.0, 0.3333, 0.2616], ["N", 0.3375, 0.6526, 0.6506], ["Ga", 0.0954, 0.7962, 0.7674], ["O", 0.3562, 0.1733, 0.644], ["Al", 0.5938, 0.7514, 0.7225], ["O", 0.6648, 0.4711, 0.9149], ["O", 0.9129, 0.7421, 0.7494], ["O", 0.3792, 0.7258, 0.8042], ["O", 0.4065, 0.474, 0.7934], ["Ga", 0.067, 0.0152, 0.8204], ["O", 0.7469, 0.8798, 0.7436], ["O", 0.8156, 0.7356, 0.8525], ["O", 0.6072, 0.5311, 0.7453], ["Al", 0.59, 0.5534, 0.7845], ["O", 0.6068, 0.9251, 0.912], ["Ga", 0.3445, 0.1569, 0.7744], ["Ga", 0.3403, 0.359, 0.8275], ["O", 0.8474, 0.1644, 0.6455], ["Ga", 0.993, 0.3993, 0.7406], ["N", 0.6868, 0.1898, 0.6896], ["O", 0.1576, 0.0535, 0.9127], ["O", 0.0863, 0.0259, 0.8601], ["N", 0.2348, 0.9816, 0.7512], ["O", 0.5496, 0.3687, 0.6918], ["O", 0.8396, 0.0953, 0.8479], ["O", 0.3722, 0.9844, 0.9078], ["Ga", 0.3599, 0.946, 0.7261], ["O", 0.3774, 0.3367, 0.9185], ["Al", 0.8802, 0.0521, 0.7298], ["O", 0.9957, 0.5155, 0.9646], ["O", 0.3758, 0.5107, 0.6991], ["O", 0.144, 0.6537, 0.7635], ["Al", 0.0056, 0.1359, 0.6669], ["O", 0.6521, 0.337, 0.9642], ["O", 0.3606, 0.1695, 0.9627], ["O", 0.6614, 0.8416, 0.6447], ["O", 0.3554, 0.0767, 0.6957], ["O", 0.6604, 0.3504, 0.6451], ["Al", 0.5597, 0.0943, 0.812], ["Al", 0.464, 0.4257, 0.7176], ["N", 0.7595, 0.2464, 0.8161], ["Al", 0.9879, 0.9512, 0.8931], ["O", 0.1447, 0.3146, 0.6478], ["O", 0.3518, 0.27, 0.7395], ["Al", 0.7909, 0.3025, 0.8559], ["Ga", 0.6438, 0.7098, 0.8398], ["Ga", 0.685, 0.0253, 0.9474], ["O", 0.9799, 0.4974, 0.6458], ["Ga", 0.7975, 0.5618, 0.7333], ["O", 0.7288, 0.5235, 0.8022], ["Al", 0.2111, 0.1071, 0.7233], ["Ga", 0.7362, 0.3632, 0.7885], ["N", 0.2331, 0.1874, 0.8035], ["Ga", 0.3446, 0.827, 0.6668], ["O", 0.0613, 0.113, 0.7406], ["Al", 0.5501, 0.8081, 0.7834], ["O", 0.8729, 0.792, 0.9131], ["O", 0.8937, 0.0541, 0.8971], ["Ga", 0.693, 0.1965, 0.7314], ["Al", 0.4024, 0.7929, 0.8414], ["O", 0.1786, 0.8382, 0.9622], ["O", 0.1374, 0.4075, 0.7678], ["Ga", 0.8662, 0.606, 0.9226], ["O", 0.4332, 0.9788, 0.8411], ["Al", 0.074, 0.5759, 0.8714], ["Ga", 0.2691, 0.0043, 0.9375], ["Al", 0.7115, 0.9984, 0.8786], ["O", 0.4352, 0.2241, 0.8718], ["Al", 0.6736, 0.5254, 0.6697], ["O", 0.826, 0.6573, 0.6439], ["O", 0.5204, 0.2104, 0.7913], ["Ga", 0.5828, 0.4288, 0.8771], ["Al", 0.5244, 0.2004, 0.6723], ["O", 0.5342, 0.0333, 0.7444], ["Al", 0.8339, 0.8294, 0.9488], ["N", 0.0383, 0.4, 0.6992], ["O", 0.1807, 0.3417, 0.9625], ["O", 0.408, 0.5908, 0.9128], ["O", 0.01, 0.0049, 0.6428], ["Ga", 0.4919, 0.7601, 0.9365], ["Al", 0.5246, 0.682, 0.6674], ["N", 0.1599, 0.831, 0.6493], ["O", 0.1358, 0.1097, 0.6886], ["Ga", 0.3443, 0.522, 0.8755], ["O", 0.512, 0.9961, 0.9638], ["Al", 0.3339, 0.4588, 0.9425], ["O", 0.6601, 0.1456, 0.8768], ["O", 0.6451, 0.6583, 0.6938], ["N", 0.6694, 0.8357, 0.9608], ["O", 0.27, 0.6443, 0.8633], ["O", 0.2647, 0.7837, 0.7036], ["Ga", 0.0085, 0.2178, 0.8706], ["Al", 0.6748, 0.0089, 0.6719], ["Ga", 0.1033, 0.2173, 0.7765], ["O", 0.8561, 0.1875, 0.7465], ["O", 0.844, 0.5604, 0.6925], ["N", 0.045, 0.6343, 0.9081], ["O", 0.4536, 0.7024, 0.7516], ["Al", 0.2749, 0.6034, 0.7729], ["O", 0.0111, 0.8396, 0.8006], ["Al", 0.8091, 0.1011, 0.8097], ["O", 0.83, 0.6684, 0.963], ["Ga", 0.2144, 0.4835, 0.6781], ["Ga", 0.9876, 0.6652, 0.6645], ["N", 0.3207, 0.6528, 0.9595], ["Ga", 0.8703, 0.3345, 0.6759], ["Ga", 0.1496, 0.6499, 0.9429], ["O", 0.5798, 0.8346, 0.8557], ["O", 0.0139, 0.619, 0.8394], ["O", 0.6248, 0.9824, 0.7981], ["N", 0.2137, 0.3193, 0.8664], ["Al", 0.5256, 0.3588, 0.9436], ["O", 0.5299, 0.5318, 0.6451], ["N", 0.4967, 0.5155, 0.8533], ["Ga", 0.8536, 0.8491, 0.7784], ["O", 0.8378, 0.1751, 0.9637], ["O", 0.9694, 0.3736, 0.8705], ["Al", 0.2723, 0.206, 0.8898], ["O", 0.4897, 0.4862, 0.9645], ["Ga", 0.2054, 0.0194, 0.6644], ["Al", 0.8491, 0.6076, 0.8358], ["O", 0.9828, 0.9777, 0.9642], ["N", 0.805, 0.3987, 0.7487], ["O", 0.742, 0.4392, 0.858], ["N", 0.6678, 0.7411, 0.7974], ["N", 0.9371, 0.0521, 0.795], ["O", 0.5537, 0.8392, 0.6932], ["N", 0.5042, 0.003, 0.6498], ["Al", 0.4682, 0.0765, 0.8774], ["O", 0.8524, 0.0464, 0.6912]]}, "definitions": "The barrier for holes is the channel's valence edge less the insulator's, and that for electrons is the insulator's conduction edge less the channel's. By our own rule, the glass's valence edge passes over one filled level for every 20 anions, which in oxides usually puts it 0.2 to 0.7 eV under the highest, and with nitrogen can put it further. Its conduction edge passes over up to as many empty levels that are spread over fewer than ten atoms.", "run_times": ["r²SCAN and HSE06 on the channel's crystal (8 atoms): 8 s on 16 vCPUs (Intel Xeon).", "melt, quench and vibrations of the glass with PET-MAD, 6 runs (128 atoms): 2,276 to 3,330 s each on 4 vCPUs (AMD EPYC).", "r²SCAN relaxation of the glass in the DFT code, 6 runs (128 atoms): 139 to 602 s each on 16 vCPUs (AMD EPYC, Intel Xeon).", "levels of the glass in the DFT code, once with HSE06 and twice with dielectric-dependent PBE0, 6 runs (128 atoms): 248 to 465 s each on 16 vCPUs (AMD EPYC, Intel Xeon).", "melt and quench of the insulator on the channel with PET-MAD, 10 runs (297 atoms): 1,464 to 3,398 s each on 16 vCPUs (AMD EPYC).", "r²SCAN relaxation of the stack in the DFT code, 10 runs (393 atoms): 139 to 322 s each on 16 vCPUs (AMD EPYC, Intel Xeon)."]}